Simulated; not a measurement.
{"formula": "ZnHf(SO4)3", "space_group": "R3c", "property": "orbital make-up of the electronic states", "method": {"name": "r²SCAN, with Löwdin's projections of the states", "program": "our DFT code", "known_error": "In our tests on 61 crystals, our DFT code and VASP agreed within 0.05 eV on a centre and 1 point on a share nine times in ten, but another choice of orbitals often changes a share by 10 to 60% of itself, and typically moves a centre by 0.1 eV, or by 0.3 for an early metal's d and 0.7 for a metal's p."}, "notes": ["Our DFT code projects the states on free atoms' orbitals, made orthogonal by Löwdin's method, and our own script averages over energy, so counts and shares are approximate.", "A shell's centre is the mean energy of the middle 80% of its filled states, over all its element's atoms, and its marks are the means around their 10% and 90% points. Its count includes its share of the bonds, so a formally empty shell has one too.", "What a shell has below the lowest energy that is counted, as in the 2s bands of N, O and F, is left out, so its count can be short.", "In our tests against measurement (in arXiv:1505.05245 and arXiv:2007.11150), r²SCAN put the d states of Zn and Cd 1.6 to 3.2 eV too high.", "Energies are from the valence-band top, and states are counted down to −12 eV, or −17 for Zn 3d. A shell may have gaps between its marks, so its centre is a mean and needn't be a level. Weight in a distant band can pull a mark far out, and the centre too.", "The shares of the highest filled and the lowest empty state are means over any states that are degenerate with them. Those within 0.3 eV can differ, since a flatter band nearby can outweigh that state.", "The rest of the states lies in shells that aren't named, such as most elements' outer s, or in no orbital, as between the atoms. Most metals' empty p shells aren't projected on, so their neighbours' counts and shares take in part of that weight.", "These states are calculated without spin–orbit coupling, which would split Hf 5d.", "The remaining notes are on the crystal's structure and ground state.", "The gap in r²SCAN is typically 20 to 30% too narrow, by our tests."], "values": {"filled_shells": {"Zn 3d": {"electrons_per_atom": 10.0, "centre_eV": -3.36, "lower_mark_eV": -5.0, "upper_mark_eV": -1.6}, "Hf 5d": {"electrons_per_atom": 1.7, "centre_eV": -4.8, "lower_mark_eV": -9.5, "upper_mark_eV": -1.2}, "S 3p": {"electrons_per_atom": 1.2, "centre_eV": -6.32, "lower_mark_eV": -7.7, "upper_mark_eV": -2.9}, "O 2p": {"electrons_per_atom": 4.9, "centre_eV": -3.07, "lower_mark_eV": -7.4, "upper_mark_eV": -0.4}}, "shares_within_0.3_eV_of_the_valence_band_top_percent": {"O 2p": 95, "Zn 3d": 4, "the rest": 1}, "shares_within_0.3_eV_of_the_conduction_band_bottom_percent": {"Hf 5d": 74, "O 2p": 13, "S 3p": 6, "the rest": 8}, "shares_of_the_highest_filled_state_percent": {"O 2p": 90, "Zn 3d": 8, "the rest": 1}, "shares_of_the_lowest_empty_state_percent": {"Hf 5d": 72, "O 2p": 11, "S 3p": 6, "the rest": 10}}, "structure": {"cell": {"a": 8.683, "c": 22.781}, "sites": [["Zn", "6a", 0, 0, 0.0016], ["Hf", "6a", 0, 0, 0.2086], ["S", "18b", 0.0095, 0.2933, 0.1023], ["O", "18b", 0.0334, 0.2084, 0.7596], ["O", "18b", 0.0443, 0.2155, 0.0513], ["O", "18b", 0.1573, 0.4615, 0.8216], ["O", "18b", 0.1545, 0.47, 0.1139]], "relaxed_in": "r²SCAN", "starting_structure": "a calculated one from the Materials Project"}, "ground_state": {"method": "r²SCAN", "program": "our DFT code", "energy_above_hull_meV_per_atom": 0, "magnetic_order": "none"}, "run_times": {"this_property": ["Our DFT code, r²SCAN single point with density of states (34 atoms, 4×4×4 k-mesh, 8×8×8 k-mesh for the density of states): 70 s on 16 vCPUs (AMD EPYC)."]}}